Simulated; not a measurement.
{"formula": "C3H3F3N4", "space_group": "P2_1/c", "property": "refractive index and optical absorption", "method": {"name": "r²SCAN+rVV10 by independent particles, moved to HSE06's gap, without excitons, local fields, phonons or spin–orbit coupling", "program": "dft", "known_error": "In our tests on three crystals of molecules or rare-gas atoms the refractive index was 6 to 9% too high, partly because their relaxed cells are denser than the measured ones."}, "notes": ["Local fields, which are strong in a molecule or a molecular ion, would lower the index most along its bonds, and can halve the birefringence.", "The onsets rest on HSE06's gap, which is too narrow in such crystals, and leave out excitons, which lower a real edge and so take back much of that error, or reverse it. In our two tests, that gap lay 0.3 and 0.4 eV above the measured edge of absorption.", "The remaining notes are on the crystal's structure and ground state.", "In a crystal of molecules, the gap in r²SCAN+rVV10 was typically 35 to 45% narrower than by G₀W₀ in our tests."], "values": {"refractive_index_at_long_wavelengths": 1.6, "electronic_permittivity": 2.56, "refractive_index_at_589_nm": 1.62, "refractive_index_at_589_nm_by_polarisation": {"at 16° from c": 1.45, "along b": 1.7, "at 16° from a": 1.7}, "birefringence_at_long_wavelengths": 0.239, "birefringence_at_589_nm": 0.256, "abbe_number": 43, "onset_of_direct_absorption_at_1_per_μm_eV": 5.54, "onset_above_band_gap_eV": 0.13, "onset_of_direct_absorption_at_10_per_μm_eV": 5.71, "direct_absorption_at_589_nm_per_μm": 0, "efficiency_of_an_ideal_solar_cell_0.5_μm_thick_by_direct_absorption_percent": 0.0}, "structure": {"cell": {"a": 8.345, "b": 9.549, "c": 6.494, "beta": 89.83}, "sites": [["C", "4e", 0.0514, 0.1732, 0.2021], ["C", "4e", 0.1929, 0.6674, 0.2197], ["C", "4e", 0.3527, 0.6081, 0.1682], ["H", "4e", 0.0502, 0.0972, 0.7276], ["H", "4e", 0.2304, 0.0361, 0.1611], ["H", "4e", 0.2905, 0.2065, 0.181], ["N", "4e", 0.0047, 0.6954, 0.7767], ["N", "4e", 0.0678, 0.5826, 0.2638], ["N", "4e", 0.1625, 0.6979, 0.723], ["N", "4e", 0.2023, 0.1388, 0.1439], ["F", "4e", 0.3367, 0.5011, 0.0341], ["F", "4e", 0.4282, 0.5546, 0.334], ["F", "4e", 0.4502, 0.7043, 0.0853]], "relaxed_in": "r²SCAN+rVV10", "starting_structure": "a measured one from the Crystallography Open Database"}, "ground_state": {"method": "r²SCAN+rVV10", "program": "dft", "energy_above_hull_meV_per_atom": 190, "magnetic_order": "none"}, "notes_on_the_results": {"notes": ["Every transition is moved up by 1.02 eV, which makes the least direct gap 5.42 eV, as in HSE06. That is also its band gap.", "The transition across r²SCAN+rVV10's least direct gap, at Γ, is forbidden or nearly so: its Kane energy 2|p|²/m is under 0.01 eV. The first transition at that point whose mean Kane energy is 1 eV or more lies 0.73 eV higher.", "Some polarisation reaches 1 per μm at 5.52 eV, and each has done so by 6.65 eV. But they don't all reach it at once until 6.82 eV.", "Up to 12 eV, the mean ε₂, smoothed by 0.1 eV, has peaks of 2.2 at 6.0 eV, 2.6 at 7.0 eV, 2.6 at 7.8 eV and 2.2 at 8.9 eV.", "The remaining notes are on the crystal's structure and ground state.", "Its volume ends 7% smaller than in the measured structure from which it began. The calculation leaves out thermal and zero-point expansion."]}, "run_times": {"this_property": ["HSE06 single point with band energies (52 atoms, 12 k-points, bands at 6 k-points): 57 s on 16 vCPUs (Intel Xeon).", "r²SCAN+rVV10 single point with independent-particle optics (52 atoms, 36 k-points, 18-point k-mesh for the optics, 238 bands, k·p interpolation between the k-points): 32 s on 16 vCPUs (AMD EPYC).", "r²SCAN+rVV10 single point with independent-particle optics (52 atoms, 36 k-points, 1 k-point for the optics, 79 empty bands): 20 s on 16 vCPUs (AMD EPYC).", "Together these used 29 vCPU-minutes."]}}